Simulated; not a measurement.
{"material": "Im-3m Ta(110) on P-3m1 Zr₅Te₆(10-10)", "family": "joints between two conductors", "design": {"substrate": "Zr5Te6", "film": "Ta", "fit": 1}, "method": "One abrupt interface between two stoichiometric slabs in vacuum, at 0 K, with the film strained to the substrate. Indices are on the axes of each space group's standard setting. Each crystal was relaxed beforehand in r²SCAN+rVV10 in VASP. The learned potential PET-MAD ranked its faces and endings, and with D3 chose the arrangement, and but for magnetic metals and some other magnets set the film's thinning and inner displacements and each slab's far face, which DFT holds as they are. r²SCAN+rVV10 in our DFT code (PAW, 480 eV, dipole correction) relaxed up to 6 Å on each side of the interface, and the same atoms of each slab alone, for up to three pairs of endings. The values are those of the pair with the highest work of separation less the cost of its two cuts, which is the potential's less what the bare slabs gain in DFT.", "check_against_measurements": {"summary": "The works were compared with published values for 30 pairs. The 6 pairs of solid elements, whose values rest on estimated surface energies, were 0.27 J/m² off (root mean square), but the 24 of a metal on a carbide, nitride or boride, mostly measured as liquid drops and then raised by 28% (the median by which the solid metals' calculated surface energies exceed their liquids' measured surface tensions), were 1.3 J/m² too high on average, and their differences hardly beat predicting none (1.15 against 1.26 J/m²). The work functions of 41 faces, nearly all of elements, were 0.31 eV off, and 0.11 eV too low on average. Works between other compounds, and the distance, are unchecked. About a fifth of the library was added after this comparison: most of its magnets, ordered alloys and semimetals, every crystal of over 24 atoms, and those with Pr, Nd or a noble gas.", "properties": {"work of separation": {"bar": "missed, with an error in a change of 1.18 J/m², against a bar of 0.45 and 1.44 for predicting no change", "least_change_taken_as_resolved": "1.45 J/m²"}, "contact potential": {"bar": "missed, with an error in a change of 0.41 eV, against a bar of 0.30 and 0.82 for predicting no change", "least_change_taken_as_resolved": "0.45 eV"}}}, "warnings": ["Only those faces of Zr₅Te₆ that have small cells were tried, so it may have one of lower energy.", "Nothing tests how far the two crystals would react in time, or whether this interface could be grown. Other faces, endings or oxygen contents can give very different values."], "substrate": {"formula": "Zr5Te6", "space_group": "P-3m1", "lattice_lengths_A": [11.77, 11.77, 7.124], "face": "(10-10)", "cells_in_the_ending": 1, "outer_planes_before_relaxing": "Te₃, Zr₂ at 0.9 Å, Zr at 1.2 Å, Zr₂ at 1.5 Å", "on_the_relaxed_bare_face": "each element's outermost atom lies at a depth of 0.0 Å for Te and 1.3 Å for Zr", "bare_work_function_eV": 4.22}, "film": {"formula": "Ta", "space_group": "Im-3m", "lattice_lengths_A": [3.294, 3.294, 3.294], "face": "(110)", "cells_in_the_ending": 1, "outer_planes_before_relaxing": "Ta, Ta at 2.3 Å", "note": "The lattice lengths are the unstrained crystal's, and the bare levels the strained film's.", "bare_work_function_eV": 4.98}, "fit": "11 cells of Ta(110) on 1 of Zr₅Te₆(10-10), with [3-3-1] along [0001], in 83.9 Å² and 121 atoms; the film is strained by +1.4% and −2.0% in the plane and +0.5% along its normal", "values": {"work_of_separation_J_per_m2": 2.75, "shortest_distance_across_A": 2.69, "contact_potential_eV": 0.77}, "standard_errors": {"work_of_separation_J_per_m2": 0.06, "contact_potential_eV": 0.04}, "definitions": {"work_of_separation_J_per_m2": "The energy to part the interface into two relaxed slabs, with the film still strained.", "shortest_distance_across_A": "The shortest distance between an atom of the substrate and one of the film.", "contact_potential_eV": "The film's work function less the substrate's, on the bare faces that join.", "standard_errors": "Rough allowances for tied endings, a field in a slab, charge in r²SCAN's bands or a semimetal's gap on the k-mesh. They aren't statistical, and leave out the method's own error."}, "search": ["the learned potential PET-MAD, with D3's dispersion, relaxed 30 placings of 3 pairs of endings, and has a work of separation of 2.77 J/m² for this one", "Zr₅Te₆ ends, before relaxing and in one cell of its face, in Te₃, Zr₂ at 0.9 Å, Zr at 1.2 Å, Zr₂ at 1.5 Å"], "other_endings": ["in the same DFT with Zr₅Te₆ ending in another arrangement of the same planes, which ranks 0.08 J/m² behind: contact potential +0.74 eV and work of separation 2.64 J/m², with a bare work function of 4.24 eV for Zr₅Te₆ and Ta–Te nearest across (its joined cell's furthest atom, of Zr, moved 0.72 Å)", "in the same DFT with Zr₅Te₆ ending in Te₃, Zr₅ at 1.2 Å, Te₃ at 2.3 Å, which ranks 0.11 J/m² behind: contact potential +0.70 eV and work of separation 2.63 J/m², with a bare work function of 4.29 eV for Zr₅Te₆ and Ta–Te nearest across (its joined cell's furthest atom, of Te, moved 0.49 Å)", "another pair of endings ties with the first, in this ranking or in the potential's alone, so its values could have come first"], "bonding": "shortest distance across 2.69 Å (Ta–Te, the film's atom first); contacts within 1.17 times their covalent radii and 0.7 Å of both atoms' shortest: Ta–Te 14.3 per nm² at 2.69–3.40 Å, Ta–Zr 19.1 per nm² at 3.02–3.48 Å", "structure": {"cell_A": [[7.124, 0.0, 0.0], [0.0, 11.77, 0.0], [0.0, 0.0, 44.8]], "symbols": "Te Te Te Zr Zr Zr Zr Zr Te Te Te Te Te Te Zr Zr Zr Zr Zr Te Te Te Te Te Te Zr Zr Zr Zr Zr Te Te Te Te Te Te Zr Zr Zr Zr Zr Te Te Te Te Te Te Zr Zr Zr Zr Zr Te Te Te Te Te Te Zr Zr Zr Zr Zr Te Te Te Ta Ta Ta Ta Ta Ta Ta Ta Ta Ta Ta Ta Ta Ta Ta Ta Ta Ta Ta Ta Ta Ta Ta Ta Ta Ta Ta Ta Ta Ta Ta Ta Ta Ta Ta Ta Ta Ta Ta Ta Ta Ta Ta Ta Ta Ta Ta Ta Ta Ta Ta Ta Ta Ta Ta", "substrate_atoms": 66, "positions_from_the_learned_potential_A": [[5.56, 5.88, 7.26], [5.35, 1.98, 7.2], [5.35, 9.79, 7.2], [6.97, 11.77, 8.75], [7.02, 8.15, 8.69], [7.02, 3.63, 8.69], [3.8, 7.65, 8.76], [3.8, 4.11, 8.77], [2.05, 9.91, 9.41], [2.05, 1.86, 9.4], [1.64, 5.89, 9.5], [5.01, 0.0, 10.73], [5.49, 7.74, 10.98], [5.5, 4.03, 10.98], [0.04, 1.75, 11.53], [0.04, 10.02, 11.53], [3.46, 5.88, 11.89], [3.55, 2.17, 12.13], [3.55, 9.61, 12.13], [1.49, 3.98, 12.98], [1.49, 7.79, 12.98], [1.75, 0.0, 13.05], [5.37, 5.89, 14.1], [5.64, 1.91, 14.18], [5.64, 9.86, 14.18], [3.56, 3.75, 14.97], [3.56, 8.02, 14.97], [3.64, 11.77, 15.28], [0.0, 4.13, 15.64], [0.0, 7.64, 15.64], [1.75, 9.84, 16.39], [1.75, 1.93, 16.39], [2.06, 5.89, 16.5], [5.64, 0.0, 17.48], [5.06, 7.77, 17.59], [5.06, 4.0, 17.59], [0.0, 5.89, 18.67], [0.0, 2.38, 18.67], [0.0, 9.39, 18.67], [3.56, 1.61, 18.67], [3.56, 10.16, 18.67], [2.06, 4.0, 19.76], [2.06, 7.77, 19.76], [1.49, 11.77, 19.87], [5.06, 5.89, 20.85], [5.37, 1.93, 20.96], [5.37, 9.84, 20.96], [0.0, 7.68, 21.79], [0.01, 4.11, 21.74], [3.45, 0.0, 21.93], [3.53, 8.06, 22.27], [3.57, 3.71, 22.31], [1.6, 9.85, 23.33], [1.55, 1.9, 23.19], [1.83, 5.88, 23.16], [5.06, 11.71, 24.38], [5.48, 7.79, 24.38], [5.64, 4.13, 24.3], [3.51, 9.41, 25.8], [3.67, 2.42, 25.44], [3.61, 5.86, 25.57], [6.9, 10.02, 25.88], [6.88, 1.74, 25.68], [1.43, 3.99, 26.28], [1.22, 7.44, 26.23], [2.06, 0.19, 26.29], [0.59, 8.66, 37.6], [0.26, 10.27, 35.38], [0.58, 8.66, 33.01], [0.24, 10.31, 30.74], [0.58, 8.73, 28.55], [2.53, 10.8, 37.6], [2.2, 0.64, 35.38], [2.52, 10.8, 33.01], [2.21, 0.66, 30.71], [2.58, 10.69, 28.6], [3.18, 7.59, 37.6], [2.85, 9.2, 35.38], [3.17, 7.59, 33.01], [2.88, 9.15, 30.76], [3.22, 7.61, 28.35], [5.12, 9.73, 37.6], [4.79, 11.34, 35.38], [5.11, 9.73, 33.01], [4.79, 11.38, 30.65], [5.15, 9.71, 28.37], [7.07, 0.1, 37.6], [6.74, 1.71, 35.38], [7.06, 0.1, 33.01], [6.72, 1.74, 30.61], [7.06, 0.08, 28.36], [1.88, 2.24, 37.6], [1.55, 3.85, 35.38], [1.88, 2.24, 33.01], [1.54, 3.85, 30.66], [1.89, 2.18, 28.39], [4.47, 1.17, 37.6], [4.14, 2.78, 35.38], [4.47, 1.17, 33.01], [4.13, 2.78, 30.57], [4.52, 1.12, 28.18], [6.42, 3.31, 37.6], [6.09, 4.92, 35.38], [6.41, 3.31, 33.01], [6.07, 4.9, 30.57], [6.37, 3.34, 28.22], [1.24, 5.45, 37.6], [0.91, 7.06, 35.38], [1.23, 5.45, 33.01], [0.89, 7.05, 30.73], [1.18, 5.58, 28.45], [3.83, 4.38, 37.6], [3.5, 5.99, 35.38], [3.82, 4.38, 33.01], [3.5, 5.97, 30.62], [3.79, 4.37, 28.23], [5.77, 6.52, 37.6], [5.44, 8.13, 35.38], [5.76, 6.52, 33.01], [5.45, 8.09, 30.66], [5.68, 6.58, 28.22]], "relaxed_positions_A": [[5.56, 5.88, 7.26], [5.35, 1.98, 7.2], [5.35, 9.79, 7.2], [6.97, 11.77, 8.75], [7.02, 8.15, 8.69], [7.02, 3.63, 8.69], [3.8, 7.65, 8.76], [3.8, 4.11, 8.77], [2.05, 9.91, 9.41], [2.05, 1.86, 9.4], [1.64, 5.89, 9.5], [5.01, 0.0, 10.73], [5.49, 7.74, 10.98], [5.5, 4.03, 10.98], [0.04, 1.75, 11.53], [0.04, 10.02, 11.53], [3.46, 5.88, 11.89], [3.55, 2.17, 12.13], [3.55, 9.61, 12.13], [1.49, 3.98, 12.98], [1.49, 7.79, 12.98], [1.75, 0.0, 13.05], [5.37, 5.89, 14.1], [5.64, 1.91, 14.18], [5.64, 9.86, 14.18], [3.56, 3.75, 14.97], [3.56, 8.02, 14.97], [3.64, 11.77, 15.28], [0.0, 4.13, 15.64], [0.0, 7.64, 15.64], [1.75, 9.84, 16.39], [1.75, 1.93, 16.39], [2.06, 5.89, 16.5], [5.64, 0.0, 17.48], [5.06, 7.77, 17.59], [5.06, 4.0, 17.59], [0.0, 5.89, 18.67], [0.0, 2.38, 18.67], [0.0, 9.39, 18.67], [3.56, 1.61, 18.67], [3.56, 10.16, 18.67], [2.06, 4.0, 19.76], [2.06, 7.77, 19.76], [1.49, 11.77, 19.87], [5.06, 5.89, 20.85], [5.37, 1.93, 20.96], [5.37, 9.84, 20.96], [0.0, 7.64, 21.76], [0.0, 4.14, 21.72], [3.45, 0.03, 21.95], [3.52, 8.08, 22.24], [3.57, 3.7, 22.3], [1.6, 9.84, 23.36], [1.55, 1.92, 23.22], [1.84, 5.88, 23.18], [5.01, 11.71, 24.42], [5.44, 7.8, 24.37], [5.62, 4.11, 24.31], [3.48, 9.37, 25.86], [3.64, 2.44, 25.5], [3.6, 5.85, 25.64], [6.87, 10.02, 25.93], [6.84, 1.69, 25.78], [1.4, 3.96, 26.31], [1.16, 7.41, 26.28], [2.05, 0.16, 26.33], [0.58, 8.64, 37.63], [0.25, 10.25, 35.41], [0.57, 8.64, 33.04], [0.23, 10.29, 30.79], [0.59, 8.73, 28.59], [2.52, 10.78, 37.63], [2.19, 0.61, 35.41], [2.51, 10.78, 33.04], [2.21, 0.64, 30.77], [2.57, 10.66, 28.64], [3.17, 7.57, 37.63], [2.84, 9.18, 35.41], [3.16, 7.57, 33.04], [2.88, 9.13, 30.81], [3.22, 7.57, 28.4], [5.11, 9.71, 37.63], [4.78, 11.32, 35.41], [5.11, 9.71, 33.04], [4.78, 11.35, 30.71], [5.14, 9.69, 28.4], [7.06, 0.08, 37.63], [6.73, 1.68, 35.41], [7.05, 0.08, 33.04], [6.71, 1.71, 30.67], [7.06, 0.07, 28.41], [1.88, 2.22, 37.63], [1.55, 3.82, 35.41], [1.87, 2.22, 33.04], [1.53, 3.83, 30.74], [1.89, 2.17, 28.43], [4.47, 1.15, 37.63], [4.14, 2.75, 35.41], [4.46, 1.15, 33.04], [4.13, 2.76, 30.64], [4.52, 1.11, 28.24], [6.41, 3.29, 37.63], [6.08, 4.89, 35.41], [6.4, 3.29, 33.04], [6.06, 4.87, 30.64], [6.35, 3.3, 28.29], [1.23, 5.43, 37.63], [0.9, 7.04, 35.41], [1.22, 5.43, 33.04], [0.88, 7.03, 30.78], [1.19, 5.55, 28.49], [3.82, 4.36, 37.63], [3.49, 5.96, 35.41], [3.81, 4.36, 33.04], [3.5, 5.94, 30.69], [3.78, 4.37, 28.29], [5.76, 6.5, 37.63], [5.43, 8.1, 35.41], [5.75, 6.5, 33.04], [5.44, 8.07, 30.73], [5.7, 6.54, 28.32]], "largest_force_eV_per_A": 0.03}, "run_times": ["structure search with the learned potential PET-MAD and D3 (121 atoms): 266 s on 16 vCPUs (AMD EPYC).", "r²SCAN+rVV10 relaxation of a slab in our DFT code, 7 runs (55 to 121 atoms): 71 to 604 s each on 16 vCPUs (AMD EPYC, Intel Xeon).", "r²SCAN+rVV10 single point of a slab in our DFT code, 3 runs (121 atoms): 336 to 612 s each on 60 vCPUs (Intel Xeon).", "r²SCAN+rVV10 single point of a slab in our DFT code, 4 runs (55 to 66 atoms): 145 to 259 s each on 16 vCPUs (AMD EPYC, Intel Xeon)."]}